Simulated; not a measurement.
{"formula": "GaTiSe3", "space_group": "P2_1/m", "property": "electric field gradients and quadrupole couplings", "method": {"name": "r²SCAN+rVV10", "program": "dft", "known_error": "In our tests on 74 crystals, none a known magnet or with a U, 83 quadrupole couplings lay typically 10% from the measured ones, but small ones can be far off, and in four salts with nearly degenerate d orbitals Fe's Mössbauer splittings were mostly 1.6 to 3 times too large."}, "notes": ["The gradients are for atoms at rest. Vzz is the tensor's principal value of largest size. A coupling is the size of eQVzz/h, for the isotope's tabulated quadrupole moment Q (Stone, IAEA, INDC(NDS)-0833, 2021). A site's number counts its element's sites in the structure's order.", "The gradients are those of the magnetic state, whose order, uneven filling of the orbitals or slight distortion can give a site a gradient or an asymmetry that the structure's symmetry forbids. Where it makes a site's atoms differ, the largest is given. An NQR line leaves out the hyperfine field of that order, which would split it.", "The remaining notes are on the crystal's structure and ground state.", "r²SCAN+rVV10 can give a metal moments that are too large, or that the real one lacks, and can choose the wrong order."], "caution": "Some of these results are doubtful; see the notes after them.", "values": {"sites": {"Ga": {"Vzz_1e21_V_per_m2": 10.2, "asymmetry": 0.28, "Vzz_axis": "at 73° to its shortest bond (to Se)", "isotope": "69Ga", "quadrupole_coupling_size_MHz": 42.2, "highest_NQR_line_MHz": 21.4}, "Ti": {"Vzz_1e21_V_per_m2": 1.57, "asymmetry": 0.91, "isotope": "49Ti", "quadrupole_coupling_size_MHz": 9.36, "highest_NQR_line_MHz": 1.83}, "Se1": {"Vzz_1e21_V_per_m2": 7.3, "asymmetry": 0.03}, "Se2": {"Vzz_1e21_V_per_m2": 22.2, "asymmetry": 0.32}, "Se3": {"Vzz_1e21_V_per_m2": -15.0, "asymmetry": 0.53}}}, "structure": {"cell": {"a": 6.341, "b": 3.713, "c": 10.031, "beta": 95.63}, "sites": [["Ga", "2e", -0.0002, 0.25, 0.2321], ["Ti", "2e", 0.5322, 0.25, 0.6402], ["Se", "2e", 0.2314, 0.25, 0.4553], ["Se", "2e", 0.6278, 0.25, 0.2168], ["Se", "2e", 0.8274, 0.25, 0.859]], "relaxed_in": "r²SCAN+rVV10", "starting_structure": "a calculated one from the Alexandria database"}, "ground_state": {"method": "r²SCAN+rVV10", "program": "dft", "energy_above_hull_meV_per_atom": 83, "magnetic_order": "antiferromagnetic"}, "notes_on_the_results": {"notes": ["By Löwdin's projections, Ga's p orbital along the axis of Vzz holds 0.51 electrons, and the two across it 0.60 each on average. These counts move charge from anions to cations, so they compare only between sites with like neighbours, and to about 0.03 electron. In our tests an imbalance of under 0.2 electron followed the gradient poorly.", "At Ti, Se1, Se2 and Se3, a coarser mesh of k-points may change the gradient by up to a quarter, or by 0.04 × 10²¹ V/m² where it is small.", "Where the asymmetry is near 1, Vzz's sign and axis say little.", "The remaining notes are on the crystal's structure and ground state.", "The ground state's bands, in r²SCAN+rVV10, touch or overlap only slightly, and that functional can close a real gap."]}, "run_times": {"this_property": ["r²SCAN+rVV10 single point with electric field gradients, 2 runs (20 atoms, spin-polarised): 61 s (192 k-points) and 96 s (400 k-points) on 16 vCPUs (AMD EPYC).", "r²SCAN+rVV10 single point (20 atoms, 196 k-points, spin-polarised): 94 s on 16 vCPUs (AMD EPYC).", "Together these used 67 vCPU-minutes."]}}